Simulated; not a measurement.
{"material": "IrSi on α-Ga₂O₃(11-20)", "family": "contacts to zinc oxide and gallium oxide", "design": {"semiconductor": "alpha-Ga2O3", "face": "(11-20)", "contact": "IrSi"}, "name": "IrSi on α-Ga₂O₃(11-20)", "semiconductor": "alpha-Ga2O3", "semiconductor_face": "(11-20)", "contact": "IrSi", "contact_structure": "MnP type", "contact_space_group": "Pnma", "spin": "none, so any magnetic order is left out", "terminating_element": null, "segregated_element": null, "method": "Periodic cells of alternating semiconductor and contact, each with two interfaces and its own orientation of the contact, which takes the strain. The learned potential PET-MAD chose each cell's endings and arrangement. Our DFT code then relaxed all but the semiconductor's middle in r²SCAN (PAW, 480 eV). A barrier joins r²SCAN's Fermi level to the bulk's HSE06 band edges through the electrostatic potential in that middle, with spin–orbit coupling in the valence edge. It and the interface energy are means of the cell's two interfaces. The interface energy is against the bulk semiconductor and the strained contact, whose strain energy is the learned potential's, at the chemical potentials given, which are in the middle of any range that is left free, and against the pure element for any added atoms. That with no reservoir has each cell at the potentials that favour it least, of those that the two crystals allow. A relaxation has settled once its forces are under 0.12 eV/Å and the next step promises under 0.03 eV, or once they are under 0.35 eV/Å and two steps have gained under 0.03 eV.", "check_against_measurements": {"summary": "This method failed its comparison with measurements on such contacts. Against published electron barriers of 28 contacts on ZnO and β-Ga₂O₃, it was 0.57 eV off (root mean square), and 0.28 eV too low on average. The difference between two contacts was 0.75 eV off, which is worse than the 0.25 eV of predicting none, as it makes barriers vary with the metal far more than measured ones do. Compounds and interface energies are unchecked. That comparison came before the search was made to favour stoichiometric faces, and a rerun of most of its cases was still worse than predicting none. The calculated gaps of ZnO and β-Ga₂O₃ are only 2.50 and 4.19 eV, against a measured 3.35 (as quoted in Allen's thesis, University of Canterbury, 2008) and 4.88 (as quoted by Mock et al., Physical Review B 96, 245205, 2017), so hole barriers are probably too low. So these values are this method's, and aren't known to be a real contact's.", "properties": {}}, "notes": ["every interface is clean and at 0 K; the search lets the outer 3 to 4 Å of each crystal mix, which for a reactive metal can take up most or all of the contact, as that may be only 11 Å thick", "the search is short and can miss the lowest arrangement, and the barriers have no image lowering or band bending", "the k-mesh is shifted to leave out the zone's centre, so states at a band's very edge aren't sampled; a negative barrier means that the Fermi level lies in the band, and its size is rough", "VASP supplied the band edges' small steps from the k-mesh to the true extrema, and the spin–orbit shift", "in choosing the cells, any more or less O than a stoichiometric face has was priced at whichever end of the semiconductor's range of chemical potentials favours it least"], "caution": "Some of these results are doubtful; see the notes after them.", "electron_barrier_eV": 0.64, "hole_barrier_eV": 3.98, "hse06_band_gap_eV": 4.62, "interface_energy_J_per_m2": -0.25, "interface_energy_with_no_reservoir_J_per_m2": 1.45, "values_are": "means over the cells", "cells_without_a_result": 0, "barrier_standard_error_eV": 0.73, "barrier_standard_error_is": "from the difference between a cell's two interfaces", "chemical_potentials_against_the_elements_eV": {"Ga": -2.59, "O": -1.72, "Ir": -0.73, "Si": -0.73}, "cells": [{"contact_face": "(011)", "contact_strains_percent": [5.3, -6.2], "area_angstrom2": 38.7, "formula": "Ga33Ir16O53Si19", "electron_barrier_eV": 0.64, "hole_barrier_eV": 3.98, "interface_energy_J_per_m2": -0.25, "rough_electron_barriers_at_the_semiconductors_upper_and_lower_faces_from_the_field_in_its_middle_eV": [-0.09, 1.37], "k_mesh": [6, 4, 1], "largest_force_eV_per_angstrom": 0.091, "relaxation_settled": true, "thickest_mixed_layer_angstrom": 0.1, "contact_atoms": 35, "contact_atoms_over_3.6_angstrom_from_the_semiconductors": 17, "structure_from_the_learned_potential": {"lattice_angstrom": [[5.325, 0.0, 0.0], [0.659, 7.264, 0.0], [-1.289, -2.772, 34.98]], "species": ["Si", "Si", "Ir", "Ir", "Ir", "Ir", "Si", "Si", "Ga", "Si", "O", "O", "O", "O", "O", "Ga", "Ga", "Ga", "Ga", "O", "O", "O", "O", "O", "O", "Ga", "Ga", "Ga", "Ga", "O", "O", "O", "O", "O", "O", "Ga", "Ga", "Ga", "Ga", "O", "O", "O", "O", "O", "O", "Ga", "Ga", "Ga", "Ga", "O", "O", "O", "O", "O", "O", "Ga", "Ga", "Ga", "Ga", "O", "O", "O", "O", "O", "O", "Ga", "Ga", "Ga", "Ga", "O", "O", "O", "O", "O", "O", "Ga", "Ga", "Ga", "Ga", "O", "O", "O", "O", "O", "O", "Ga", "Ga", "Ga", "Ga", "O", "O", "O", "O", "O", "O", "Si", "Si", "Si", "Si", "Ir", "Ir", "Ir", "Ir", "Si", "Si", "Si", "Si", "Ir", "Ir", "Ir", "Ir", "Si", "Si", "Si", "Si", "Ir", "Ir", "Ir", "Ir", "Si", "Si"], "cartesian_positions_angstrom": [[3.402, 5.912, -13.823], [3.809, 2.356, -13.804], [1.917, 0.805, -13.16], [4.963, 4.342, -13.017], [2.227, 3.884, -12.83], [4.514, 0.225, -12.824], [1.542, 6.059, -12.007], [0.487, 2.271, -11.934], [3.704, 4.033, -10.861], [3.143, 0.3, -10.79], [2.419, 6.546, -10.542], [0.286, 2.102, -10.314], [2.939, 1.711, -9.835], [4.847, 6.841, -9.661], [1.184, 4.462, -9.43], [1.471, 2.648, -8.885], [4.637, 4.622, -8.719], [1.739, 6.128, -8.716], [4.412, 1.152, -8.612], [0.916, 0.667, -8.085], [4.826, 2.88, -7.901], [3.189, 5.457, -7.718], [5.786, 5.494, -7.238], [2.131, 2.91, -7.078], [3.536, 0.722, -6.972], [1.634, 1.062, -6.283], [1.946, 4.677, -6.249], [4.331, 6.227, -6.213], [4.016, 2.591, -6.18], [3.847, 4.351, -5.473], [2.426, 6.56, -5.498], [5.51, 1.81, -5.271], [2.831, 1.831, -4.734], [1.193, 4.34, -4.525], [5.105, 6.552, -4.496], [1.357, 2.582, -3.738], [4.298, 1.05, -3.738], [4.627, 4.682, -3.738], [1.687, 6.214, -3.738], [0.873, 0.713, -2.982], [4.781, 2.919, -2.982], [3.157, 5.448, -2.76], [5.819, 5.448, -2.225], [3.536, 0.713, -2.003], [2.119, 2.919, -2.003], [4.349, 6.214, -1.246], [1.965, 4.682, -1.246], [1.635, 1.05, -1.246], [4.019, 2.582, -1.246], [3.865, 4.345, -0.489], [2.449, 6.551, -0.489], [5.49, 1.816, -0.267], [2.827, 1.816, 0.267], [1.203, 4.345, 0.489], [5.111, 6.551, 0.489], [1.357, 2.582, 1.246], [4.298, 1.05, 1.246], [4.627, 4.682, 1.246], [1.687, 6.214, 1.246], [0.873, 0.713, 2.003], [4.781, 2.919, 2.003], [3.157, 5.448, 2.225], [0.494, 5.448, 2.76], [3.536, 0.713, 2.982], [2.119, 2.919, 2.982], [4.349, 6.214, 3.738], [1.965, 4.682, 3.738], [1.635, 1.05, 3.738], [4.019, 2.582, 3.738], [3.869, 4.336, 4.508], [2.455, 6.553, 4.521], [5.493, 1.825, 4.75], [2.834, 1.842, 5.31], [1.215, 4.325, 5.515], [5.112, 6.545, 5.505], [4.326, 1.067, 6.205], [4.649, 4.637, 6.205], [1.692, 6.192, 6.226], [1.385, 2.578, 6.298], [0.888, 0.715, 6.996], [4.837, 2.909, 7.064], [3.167, 5.351, 7.196], [5.819, 5.468, 7.76], [3.516, 0.777, 7.979], [2.129, 2.924, 8.247], [4.275, 6.235, 8.568], [1.592, 0.954, 8.734], [4.06, 2.515, 8.783], [1.9, 4.78, 8.834], [2.55, 6.498, 9.391], [4.164, 4.23, 9.582], [5.465, 1.522, 9.767], [4.972, 6.428, 10.374], [1.261, 4.604, 10.705], [3.283, 1.648, 10.709], [4.893, 4.781, 10.975], [4.697, 0.654, 11.051], [2.097, 5.358, 12.157], [2.618, 1.892, 12.276], [0.836, 0.32, 12.893], [3.898, 4.138, 12.978], [1.213, 3.418, 13.413], [3.464, -0.027, 13.422], [4.635, 1.968, 14.05], [5.688, 5.592, 14.067], [2.45, 7.104, 15.154], [2.794, 3.514, 15.187], [3.978, 5.496, 15.946], [1.005, 1.908, 15.972], [1.271, 5.107, 16.237], [3.641, 1.528, 16.264], [4.813, 3.525, 17.104], [5.881, 7.211, 17.102], [1.928, 1.597, 18.132], [2.969, 5.279, 18.116], [4.167, 7.293, 18.969], [1.182, 3.698, 18.996], [1.48, 6.88, 19.282], [3.798, 3.291, 19.282], [4.987, 5.293, 20.015], [5.306, 1.687, 20.034]]}, "structure_relaxed_in_r2scan": {"lattice_angstrom": [[5.325, 0.0, 0.0], [0.659, 7.264, 0.0], [-1.348, -2.837, 34.741]], "species": ["Si", "Si", "Ir", "Ir", "Ir", "Ir", "Si", "Si", "Ga", "Si", "O", "O", "O", "O", "O", "Ga", "Ga", "Ga", "Ga", "O", "O", "O", "O", "O", "O", "Ga", "Ga", "Ga", "Ga", "O", "O", "O", "O", "O", "O", "Ga", "Ga", "Ga", "Ga", "O", "O", "O", "O", "O", "O", "Ga", "Ga", "Ga", "Ga", "O", "O", "O", "O", "O", "O", "Ga", "Ga", "Ga", "Ga", "O", "O", "O", "O", "O", "O", "Ga", "Ga", "Ga", "Ga", "O", "O", "O", "O", "O", "O", "Ga", "Ga", "Ga", "Ga", "O", "O", "O", "O", "O", "O", "Ga", "Ga", "Ga", "Ga", "O", "O", "O", "O", "O", "O", "Si", "Si", "Si", "Si", "Ir", "Ir", "Ir", "Ir", "Si", "Si", "Si", "Si", "Ir", "Ir", "Ir", "Ir", "Si", "Si", "Si", "Si", "Ir", "Ir", "Ir", "Ir", "Si", "Si"], "cartesian_positions_angstrom": [[3.468, 5.883, -13.729], [3.844, 2.287, -13.691], [1.989, 0.776, -13.058], [5.035, 4.282, -13.046], [2.29, 3.854, -12.781], [4.577, 0.15, -12.806], [1.585, 6.0, -11.981], [0.486, 2.201, -11.92], [3.834, 4.13, -10.887], [3.064, 0.346, -10.802], [2.39, 6.524, -10.484], [0.262, 2.111, -10.281], [2.906, 1.728, -9.799], [4.804, 6.879, -9.692], [1.174, 4.462, -9.37], [1.478, 2.665, -8.891], [4.63, 4.615, -8.705], [1.744, 6.125, -8.695], [4.417, 1.173, -8.648], [0.898, 0.66, -8.06], [4.811, 2.886, -7.875], [3.185, 5.456, -7.677], [5.787, 5.502, -7.196], [2.117, 2.908, -7.049], [3.531, 0.732, -6.965], [1.622, 1.063, -6.296], [1.943, 4.676, -6.244], [4.327, 6.239, -6.213], [4.005, 2.584, -6.182], [3.842, 4.344, -5.447], [2.429, 6.573, -5.471], [5.506, 1.811, -5.246], [2.831, 1.83, -4.706], [1.195, 4.345, -4.499], [5.1, 6.55, -4.474], [1.357, 2.582, -3.738], [4.298, 1.05, -3.738], [4.627, 4.682, -3.738], [1.687, 6.214, -3.738], [0.873, 0.713, -2.982], [4.781, 2.919, -2.982], [3.157, 5.448, -2.76], [5.819, 5.448, -2.225], [3.536, 0.713, -2.003], [2.119, 2.919, -2.003], [4.349, 6.214, -1.246], [1.965, 4.682, -1.246], [1.635, 1.05, -1.246], [4.019, 2.582, -1.246], [3.865, 4.345, -0.489], [2.449, 6.551, -0.489], [5.49, 1.816, -0.267], [2.827, 1.816, 0.267], [1.203, 4.345, 0.489], [5.111, 6.551, 0.489], [1.357, 2.582, 1.246], [4.298, 1.05, 1.246], [4.627, 4.682, 1.246], [1.687, 6.214, 1.246], [0.873, 0.713, 2.003], [4.781, 2.919, 2.003], [3.157, 5.448, 2.225], [0.494, 5.448, 2.76], [3.536, 0.713, 2.982], [2.119, 2.919, 2.982], [4.349, 6.214, 3.738], [1.965, 4.682, 3.738], [1.635, 1.05, 3.738], [4.019, 2.582, 3.738], [3.874, 4.338, 4.484], [2.454, 6.548, 4.501], [5.49, 1.82, 4.725], [2.83, 1.836, 5.283], [1.213, 4.314, 5.49], [5.123, 6.551, 5.473], [4.331, 1.07, 6.205], [4.657, 4.624, 6.199], [1.694, 6.198, 6.23], [1.396, 2.575, 6.32], [0.892, 0.718, 6.99], [4.819, 2.897, 7.042], [3.17, 5.354, 7.144], [5.819, 5.457, 7.715], [3.51, 0.767, 7.936], [2.104, 2.921, 8.195], [4.261, 6.228, 8.533], [1.586, 0.964, 8.772], [4.043, 2.493, 8.797], [1.886, 4.765, 8.831], [2.53, 6.484, 9.327], [4.128, 4.246, 9.504], [5.434, 1.505, 9.761], [4.938, 6.426, 10.317], [1.221, 4.589, 10.643], [3.196, 1.659, 10.556], [4.85, 4.774, 10.932], [4.611, 0.642, 11.052], [2.081, 5.362, 12.108], [2.662, 2.045, 12.207], [0.866, 0.358, 12.78], [3.878, 4.121, 12.892], [1.217, 3.434, 13.439], [3.455, 0.085, 13.294], [4.678, 1.974, 14.077], [5.648, 5.647, 13.913], [2.429, 7.158, 15.082], [2.87, 3.527, 15.153], [3.992, 5.571, 15.801], [1.077, 1.937, 15.959], [1.284, 5.124, 16.027], [3.701, 1.612, 16.309], [4.863, 3.615, 16.995], [5.917, 7.215, 17.012], [1.953, 1.539, 18.098], [2.991, 5.274, 17.989], [4.205, 7.284, 18.918], [1.209, 3.706, 18.885], [1.496, 6.804, 19.185], [3.82, 3.244, 19.125], [4.981, 5.236, 19.85], [5.351, 1.658, 19.839]]}}], "notes_on_the_results": {"notes": ["in cell 1 the two interfaces together hold much more O than the semiconductor's formula gives, as the search could add and remove atoms; a real contact with less O to draw on could have another barrier", "at electron barriers under 0.27 eV the Fermi level is inside r²SCAN's own conduction band, whose electrons may hold the barrier up", "a negative interface energy may mean that the two crystals gain by reacting, or may come from where a free chemical potential was put in its range. The barrier is that of the arrangements found, and another search could give a different one", "the search could add or remove atoms at the chemical potentials given, as if from a reservoir, and the interface energy includes what that gained; had the two crystals been their only source, with pure elements left over, the same cells would give 1.45 J/m², or less if those elements reacted in turn", "the learned potential has this contact's own cell up to 5% from r²SCAN's, so its choice of cells, and the strain energy that the interface energy rests on, are less sure"]}, "run_times": ["structure search with the learned potential PET-MAD (121 atoms): 623 s on 16 vCPUs (AMD EPYC).", "r²SCAN relaxation in our DFT code (121 atoms): 296 s on 16 vCPUs (Intel Xeon).", "r²SCAN single point in our DFT code (121 atoms): 774 s on 16 vCPUs (Intel Xeon)."]}